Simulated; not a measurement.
{"formula": "SrIn4Sn4", "space_group": "P4_2/nmc", "property": "electric field gradients and quadrupole couplings", "method": {"name": "r²SCAN", "program": "dft", "known_error": "In our tests on 74 crystals, 83 quadrupole couplings of various elements lay typically 10% from the measured ones, and within 25% four times in five, though small ones can be far off."}, "notes": ["The gradients are for atoms at rest. Vzz is the tensor's principal value of largest size. A coupling is the size of eQVzz/h, for the isotope's tabulated quadrupole moment Q (Stone, IAEA, INDC(NDS)-0833, 2021).", "Spin–orbit coupling is left out, which can move the gradients at and beside In and Sn. In our tests it moved some heavy elements' by next to nothing, and Bi's in Bi₂Se₃ by over half.", "The remaining notes are on the crystal's structure and ground state.", "r²SCAN puts grey tin, the reference for Sn, about 0.1 eV per atom too far below white tin, the metal (against the real difference in Mehl et al., arXiv:2010.07168). So a metal's formation energy can be about 0.1 eV too high for each Sn atom, as our fit to measured intermetallics also finds, with a wide scatter. That changes its energy above the hull only where elemental Sn is a competing phase."], "caution": "Some of these results are doubtful; see the notes after them.", "values": {"sites": {"Sr": {"Vzz_1e21_V_per_m2": -1.16, "asymmetry": 0.0, "isotope": "87Sr", "quadrupole_coupling_size_MHz": 8.55, "highest_NQR_line_MHz": 1.42}, "In": {"Vzz_1e21_V_per_m2": -6.87, "asymmetry": 0.81, "Vzz_axis": "towards a neighbouring In", "isotope": "115In", "quadrupole_coupling_size_MHz": 128, "highest_NQR_line_MHz": 20.2}, "Sn": {"Vzz_1e21_V_per_m2": -9.26, "asymmetry": 0.75}}}, "structure": {"origin_choice": 2, "cell": {"a": 6.772, "c": 11.666}, "sites": [["Sr", "2a", 0.75, 0.25, 0.75], ["In", "8g", 0.25, 0.0402, 0.6947], ["Sn", "8g", 0.25, 0.5222, 0.9624]], "relaxed_in": "r²SCAN", "starting_structure": "a calculated one from the Alexandria database"}, "ground_state": {"method": "r²SCAN", "program": "dft", "energy_above_hull_meV_per_atom": 131, "magnetic_order": "none"}, "notes_on_the_results": {"notes": ["By Löwdin's projections, In's p orbital along the axis of Vzz holds 0.69 electrons, and the two across it 0.64 each on average. These counts move charge from anions to cations, so they compare only between sites with like neighbours, and to about 0.03 electron. In our tests an imbalance of under 0.2 electron followed the gradient poorly.", "At Sr and Sn, a coarser mesh of k-points may change the gradient by up to a quarter, or by 0.04 × 10²¹ V/m² where it is small.", "Where the asymmetry is near 1, Vzz's sign and axis say little."]}, "run_times": {"this_property": ["r²SCAN single point with electric field gradients, 2 runs (18 atoms): 21 s (192 k-points) and 22 s (384 k-points) on 16 vCPUs (Intel Xeon).", "r²SCAN single point (18 atoms, 192 k-points): 35 s on 16 vCPUs (Intel Xeon).", "Together these used 21 vCPU-minutes."]}}